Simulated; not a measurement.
{"material": "amorphous SiO₂/largely crystalline HfO₂ with an oxide layer of 75% Be and 25% Y", "family": "dipole layers between amorphous silica and largely crystalline hafnia", "design": {"dopant": "Be", "codopant": "Y", "share": 25}, "added_cations_1e14_per_cm2": {"Be": 5.44, "Y": 1.81}, "method": "Learned potentials made this structure. NEP89 quenched the two films, and PET-MAD relaxed them, and then, with every mass set to 25 u, melted the middle of the stack at 5000 K, held it at 3200 K for 4.5 ps, cooled it to 1400 K in 9 ps and then to 100 K, and relaxed it. r²SCAN at 500 eV (PAW, Γ point, dipole correction) then relaxed it for up to 12 steps, towards 0.12 eV/Å. Atoms tagged 0 stayed where the potentials put them, and those tagged 2 moved as one body. The undoped stacks' and crystalline oxides' values were calculated beforehand in the DFT code, with the same PAW files. A threshold shift is the vacuum step of a blank, which is the same stack with a layer of HfO₂, less this stack's.", "check_against_measurements": "This method missed its check: for six elements, differences between mean shifts were 0.32 V off, where 0.25 was allowed and predicting no change gives 0.44. That supports a large change's direction, and not its size. The other quantities are unchecked. No measured shift was compared for Be. Measured with Y alone, in other stacks: −0.14 V for 0.1 nm of its oxide, and −0.22 V for 0.7 nm (Zheng et al., IEEE Transactions on Electron Devices, 2022).", "limits": "There is no silicon channel, gate metal or fixed charge, and the layer was put at the interface by hand. The potentials have no explicit long-range electrostatics. PET-MAD's energies favour large dipoles more than r²SCAN's do, so it probably exaggerates differences between layers. The slab's free faces can set its gap. The melt's height is fixed by an assumed volume for each oxide, which the added thickness mostly repeats.", "note": "This is one small glass. Its step scatters from glass to glass by 0.6 to 1.2 V, depending on the layer, so only the mean of many is a prediction. A state's shares are as the DFT code divides it among the atoms, and another division would give other shares.", "zero_of_the_shifts": "The blank only adds HfO₂ to HfO₂, which should shift nothing, yet its vacuum step lies 0.26 ± 0.05 V from that of the stack with no layer, for an unknown cause. So the zero of these shifts is unsure by about that much, and those from the blank were mostly more negative than the measured ones. This layer's mean shift is negative from the blank and positive from the stack with no layer, so the calculation doesn't show which way it moves a threshold.", "threshold_shift_of_all_cells_V": {"mean": -0.084, "standard_error": 0.073, "cells": 128, "mean_from_the_stack_with_no_layer": 0.18}, "r2SCAN": {"vacuum_step_hafnia_less_silica_eV": -1.494, "slab_gap_eV": 3.609, "highest_filled_state_shares": {"O": 0.95, "Si": 0.02, "Hf": 0.0, "Be": 0.01, "Y": 0.02}, "lowest_empty_state_shares": {"O": 0.43, "Si": 0.0, "Hf": 0.57, "Be": 0.0, "Y": 0.0}, "threshold_shift_V": -0.182, "largest_force_left_eV_per_angstrom": 0.061, "dopants": {"Be": {"effective_coordination_number": 3.41, "oxygen_bond_angstrom": 1.608, "share_of_its_oxygens_on_Si": 0.62, "share_of_its_oxygens_on_Hf": 0.56}, "Y": {"effective_coordination_number": 4.54, "oxygen_bond_angstrom": 2.221, "share_of_its_oxygens_on_Si": 0.4, "share_of_its_oxygens_on_Hf": 0.5}}, "Si_O_Si_bridges": 40, "oxygens_on_one_Si": 16, "O_O_bonds": 0}, "structure_from_the_learned_potentials": {"cell_angstrom": [10.5, 10.5, 28.0], "elements": "O O O O Si O O Si Si Si O O Si O O O O Si Si O O O O O Si Si O Si O O O O O Si Si Si O Si Si Si Si O O O O O O Si O O O O O O O O O O Si Si Si O O Si O O Si O O O Si O O O Hf O O Hf O O O Hf O O Hf O Hf Hf O O O O Hf Hf Hf O O O Hf Hf O O O O O O O Hf Hf Hf Hf O O Hf Hf O O O O Hf O O Hf Hf O Hf O Hf O O O Hf O O O O O O Hf O O O O O O O O Be Be Be Y Be O Be Y O Be O O O O", "tags": "01001011111001110110111010011010100000000111001001101010000100000110111021211212122221222112111221122222221111111222111112112112121212122222121111111111111111111", "positions_angstrom": [[6.782, 2.084, 7.427], [9.269, 8.56, 10.639], [2.41, 1.189, 8.224], [6.141, 0.869, 5.187], [2.469, 5.048, 13.495], [6.708, 7.78, 6.455], [5.179, 8.794, 10.397], [7.768, 2.257, 10.343], [9.702, 4.561, 9.516], [4.974, 1.576, 15.387], [2.207, 2.53, 11.801], [4.824, 8.987, 5.308], [7.979, 6.825, 6.873], [4.831, 2.873, 12.048], [4.747, 6.117, 9.85], [0.301, 3.621, 10.29], [10.348, 5.186, 8.109], [2.351, 0.382, 9.638], [8.633, 7.312, 9.828], [9.706, 1.882, 7.829], [1.009, 0.967, 10.346], [8.479, 10.388, 12.408], [9.438, 5.964, 10.273], [5.014, 4.557, 7.624], [4.621, 9.923, 11.438], [10.426, 5.354, 6.493], [1.465, 5.712, 6.041], [0.706, 2.331, 11.191], [2.145, 9.329, 9.248], [2.702, 5.34, 8.319], [8.291, 3.669, 9.659], [10.083, 3.88, 5.937], [10.231, 2.146, 12.52], [9.359, 0.531, 8.664], [7.016, 2.098, 5.814], [4.957, 0.007, 5.915], [5.346, 5.989, 5.365], [6.513, 0.741, 8.284], [1.21, 9.049, 7.947], [5.143, 7.518, 5.975], [9.977, 2.309, 6.283], [7.115, 7.031, 10.261], [0.463, 9.433, 12.596], [3.035, 4.877, 12.019], [9.336, 6.486, 5.998], [7.905, 10.429, 8.302], [3.633, 0.44, 10.629], [2.366, 6.455, 7.192], [0.948, 1.643, 5.948], [5.776, 0.287, 12.213], [6.429, 1.489, 9.742], [7.331, 5.355, 7.063], [1.508, 3.894, 14.17], [8.602, 1.874, 5.474], [3.78, 3.609, 9.826], [1.222, 7.476, 7.737], [6.362, 3.542, 5.414], [3.753, 7.246, 6.838], [2.174, 0.802, 6.628], [5.602, 7.223, 10.695], [5.979, 4.816, 6.344], [10.334, 9.829, 8.222], [5.356, 10.391, 7.513], [4.13, 4.898, 8.94], [1.809, 9.721, 6.6], [6.369, 5.273, 15.025], [3.532, 3.422, 11.415], [3.577, 0.885, 5.807], [9.042, 1.226, 10.122], [5.519, 7.096, 12.313], [9.458, 9.02, 12.243], [8.545, 7.534, 8.193], [7.622, 5.608, 20.986], [5.854, 2.416, 14.271], [2.37, 6.727, 21.283], [2.326, 6.632, 19.111], [9.109, 1.986, 19.045], [9.372, 1.475, 21.284], [9.028, 6.336, 19.095], [7.62, 8.134, 20.794], [2.504, 1.73, 19.163], [4.12, 4.143, 22.383], [4.112, 2.886, 20.8], [5.87, 8.099, 22.746], [2.37, 1.478, 21.284], [7.619, 3.314, 17.293], [5.872, 6.725, 21.278], [4.119, 9.392, 22.381], [2.373, 5.293, 22.813], [5.884, 6.895, 19.105], [1.481, 5.803, 16.504], [0.617, 8.133, 20.797], [7.598, 7.731, 18.436], [2.653, 7.177, 15.467], [2.568, 4.021, 16.227], [5.873, 5.291, 22.807], [0.618, 2.884, 20.802], [4.538, 7.38, 14.623], [4.303, 2.65, 18.671], [5.871, 1.476, 21.283], [9.371, 2.848, 22.755], [2.368, 8.1, 22.752], [5.87, 0.04, 22.81], [2.371, 0.042, 22.811], [4.12, 0.361, 20.991], [7.62, 2.883, 20.799], [2.857, 4.145, 18.219], [10.406, 2.603, 14.605], [7.536, 0.917, 17.934], [0.7, 2.354, 18.51], [4.214, 5.838, 18.636], [1.816, 8.922, 15.556], [8.415, 1.714, 14.395], [0.62, 9.389, 22.382], [7.621, 9.388, 22.38], [9.371, 0.038, 22.811], [3.825, 0.694, 14.779], [4.135, 6.12, 16.694], [5.455, 4.279, 18.821], [0.075, 9.84, 16.502], [10.211, 4.274, 18.481], [7.621, 0.359, 20.993], [8.298, 4.011, 18.986], [7.344, 3.563, 15.271], [9.37, 8.097, 22.749], [0.513, 6.325, 18.257], [0.518, 0.48, 17.932], [7.622, 4.142, 22.38], [5.913, 1.52, 19.088], [9.369, 5.291, 22.809], [6.945, 9.72, 14.382], [0.621, 4.14, 22.386], [10.431, 8.02, 17.476], [5.869, 2.851, 22.751], [4.228, 2.635, 16.509], [0.621, 0.357, 20.992], [0.622, 5.606, 20.993], [2.369, 2.85, 22.756], [9.372, 6.725, 21.28], [4.112, 8.136, 20.797], [7.439, 9.652, 18.575], [4.119, 5.61, 20.992], [1.943, 6.558, 13.734], [7.548, 7.424, 16.575], [9.161, 4.12, 14.953], [3.772, 9.105, 12.595], [8.788, 7.892, 13.183], [5.929, 2.033, 12.588], [7.03, 10.182, 12.95], [7.669, 0.359, 15.193], [7.159, 7.506, 14.477], [4.472, 7.818, 13.138], [7.507, 2.322, 11.96], [4.917, 5.808, 15.205], [2.087, 10.227, 13.736], [0.542, 0.717, 14.988], [8.68, 1.457, 12.752], [3.662, 4.886, 14.648], [6.304, 1.028, 16.258], [0.979, 2.862, 16.529], [8.69, 0.078, 16.395]]}, "structure_after_r2SCAN": {"cell_angstrom": [10.5, 10.5, 28.0], "elements": "O O O O Si O O Si Si Si O O Si O O O O Si Si O O O O O Si Si O Si O O O O O Si Si Si O Si Si Si Si O O O O O O Si O O O O O O O O O O Si Si Si O O Si O O Si O O O Si O O O Hf O O Hf O O O Hf O O Hf O Hf Hf O O O O Hf Hf Hf O O O Hf Hf O O O O O O O Hf Hf Hf Hf O O Hf Hf O O O O Hf O O Hf Hf O Hf O Hf O O O Hf O O O O O O Hf O O O O O O O O Be Be Be Y Be O Be Y O Be O O O O", "tags": "01001011111001110110111010011010100000000111001001101010000100000110111021211212122221222112111221122222221111111222111112112112121212122222121111111111111111111", "positions_angstrom": [[6.782, 2.084, 7.427], [9.277, 8.559, 10.605], [2.41, 1.189, 8.224], [6.141, 0.869, 5.187], [2.472, 5.026, 13.441], [6.708, 7.78, 6.455], [5.2, 8.772, 10.369], [7.78, 2.254, 10.336], [9.713, 4.557, 9.514], [5.011, 1.528, 15.324], [2.224, 2.516, 11.78], [4.824, 8.987, 5.308], [7.979, 6.825, 6.873], [4.844, 2.839, 12.007], [4.754, 6.106, 9.849], [0.313, 3.614, 10.284], [10.348, 5.186, 8.109], [2.362, 0.373, 9.631], [8.647, 7.298, 9.818], [9.706, 1.882, 7.829], [1.022, 0.954, 10.34], [8.51, 10.367, 12.382], [9.456, 5.959, 10.275], [5.014, 4.557, 7.624], [4.646, 9.896, 11.413], [10.426, 5.354, 6.493], [1.465, 5.712, 6.041], [0.72, 2.321, 11.176], [2.153, 9.324, 9.242], [2.702, 5.34, 8.319], [8.299, 3.669, 9.658], [10.083, 3.88, 5.937], [10.25, 2.122, 12.498], [9.359, 0.531, 8.664], [7.016, 2.098, 5.814], [4.957, 0.007, 5.915], [5.346, 5.989, 5.365], [6.513, 0.741, 8.284], [1.21, 9.049, 7.947], [5.143, 7.518, 5.975], [9.977, 2.309, 6.283], [7.133, 7.002, 10.247], [0.498, 9.407, 12.532], [3.053, 4.863, 11.971], [9.336, 6.486, 5.998], [7.905, 10.429, 8.302], [3.644, 0.418, 10.624], [2.366, 6.455, 7.192], [0.948, 1.643, 5.948], [5.811, 0.251, 12.176], [6.435, 1.492, 9.74], [7.331, 5.355, 7.063], [1.52, 3.869, 14.118], [8.602, 1.874, 5.474], [3.785, 3.586, 9.794], [1.222, 7.476, 7.737], [6.362, 3.542, 5.414], [3.753, 7.246, 6.838], [2.174, 0.802, 6.628], [5.625, 7.204, 10.68], [5.979, 4.816, 6.344], [10.334, 9.829, 8.222], [5.356, 10.391, 7.513], [4.13, 4.898, 8.94], [1.809, 9.721, 6.6], [6.376, 5.229, 14.966], [3.548, 3.401, 11.382], [3.577, 0.885, 5.807], [9.053, 1.226, 10.121], [5.556, 7.087, 12.3], [9.488, 9.003, 12.202], [8.545, 7.534, 8.193], [7.65, 5.537, 20.91], [5.885, 2.367, 14.208], [2.398, 6.656, 21.206], [2.36, 6.555, 19.046], [9.136, 1.928, 18.971], [9.4, 1.405, 21.208], [9.056, 6.284, 19.028], [7.648, 8.064, 20.718], [2.533, 1.668, 19.092], [4.148, 4.073, 22.306], [4.14, 2.816, 20.723], [5.898, 8.029, 22.669], [2.398, 1.408, 21.208], [7.638, 3.269, 17.229], [5.9, 6.655, 21.201], [4.147, 9.322, 22.304], [2.401, 5.222, 22.736], [5.914, 6.824, 19.031], [1.514, 5.751, 16.457], [0.645, 8.063, 20.72], [7.619, 7.671, 18.372], [2.661, 7.145, 15.43], [2.607, 3.98, 16.162], [5.901, 5.221, 22.73], [0.646, 2.814, 20.725], [4.55, 7.343, 14.595], [4.331, 2.579, 18.599], [5.899, 1.406, 21.206], [9.399, 2.778, 22.678], [2.396, 8.03, 22.676], [5.898, -0.03, 22.733], [2.399, -0.028, 22.734], [4.148, 0.291, 20.914], [7.648, 2.813, 20.722], [2.893, 4.076, 18.151], [10.427, 2.578, 14.575], [7.56, 0.852, 17.87], [0.736, 2.3, 18.438], [4.242, 5.763, 18.572], [1.854, 8.903, 15.478], [8.443, 1.674, 14.368], [0.648, 9.318, 22.305], [7.649, 9.318, 22.303], [9.399, -0.032, 22.734], [3.862, 0.648, 14.712], [4.157, 6.045, 16.634], [5.483, 4.207, 18.773], [0.119, 9.793, 16.433], [10.236, 4.22, 18.4], [7.649, 0.288, 20.916], [8.327, 3.948, 18.919], [7.362, 3.525, 15.216], [9.398, 8.027, 22.672], [0.544, 6.271, 18.198], [0.549, 0.43, 17.865], [7.65, 4.072, 22.303], [5.937, 1.449, 19.019], [9.397, 5.221, 22.732], [6.981, 9.668, 14.342], [0.649, 4.07, 22.309], [10.492, 7.97, 17.413], [5.897, 2.781, 22.674], [4.272, 2.587, 16.437], [0.649, 0.287, 20.915], [0.65, 5.536, 20.916], [2.397, 2.78, 22.68], [9.4, 6.654, 21.203], [4.14, 8.066, 20.72], [7.426, 9.589, 18.499], [4.148, 5.539, 20.915], [1.95, 6.533, 13.701], [7.593, 7.357, 16.513], [9.174, 4.093, 14.912], [3.797, 9.072, 12.562], [8.826, 7.869, 13.14], [5.952, 2.009, 12.552], [7.06, 10.141, 12.914], [7.704, 0.312, 15.148], [7.193, 7.442, 14.417], [4.499, 7.801, 13.12], [7.527, 2.305, 11.953], [4.924, 5.776, 15.149], [2.106, 10.222, 13.671], [0.561, 0.681, 14.93], [8.709, 1.433, 12.731], [3.677, 4.856, 14.578], [6.334, 0.98, 16.195], [1.019, 2.813, 16.464], [8.725, 0.023, 16.347]]}, "run_times": ["melt and quench of 2 cells with the learned potential PET-MAD, 64 runs (161 atoms): 2,073 to 7,025 s each on 4 vCPUs (AMD EPYC, Intel Xeon).", "r²SCAN relaxation, 128 runs (161 atoms): 112 to 794 s each on 16 vCPUs (AMD EPYC, Intel Xeon).", "HSE06 single point, 4 runs (161 atoms): 350 to 705 s each on 16 vCPUs (AMD EPYC, Intel Xeon)."]}